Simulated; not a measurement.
{"formula": "C2H5K2NO5S2", "space_group": "P2_1/c", "property": "electric field gradients and quadrupole couplings", "method": {"name": "r²SCAN+rVV10", "program": "dft", "known_error": "In our tests on 74 crystals, 83 quadrupole couplings of various elements lay typically 10% from the measured ones, and within 25% four times in five, though small ones can be far off."}, "notes": ["The gradients are for atoms at rest. Vzz is the tensor's principal value of largest size. A coupling is the size of eQVzz/h, for the isotope's tabulated quadrupole moment Q (Stone, IAEA, INDC(NDS)-0833, 2021). A site's number counts its element's sites in the structure's order.", "Our tests had no ²H, and no ¹⁴N in a molecule. Where water or a CH₃, NH₃ or NH₄ group turns, a measured coupling is an average, and can be far smaller.", "The remaining notes are on the crystal's structure and ground state.", "The gap in r²SCAN+rVV10 is typically 20 to 30% too narrow, by our tests."], "caution": "The crystal's structure or ground state is in some doubt; see the notes after the results.", "values": {"sites": {"K1": {"Vzz_1e21_V_per_m2": -0.99, "asymmetry": 0.39, "isotope": "39K", "quadrupole_coupling_size_MHz": 1.44, "highest_NQR_line_MHz": 0.739}, "K2": {"Vzz_1e21_V_per_m2": 2.19, "asymmetry": 0.49, "isotope": "39K", "quadrupole_coupling_size_MHz": 3.19, "highest_NQR_line_MHz": 1.66}, "C1": {"Vzz_1e21_V_per_m2": 3.93, "asymmetry": 0.17}, "C2": {"Vzz_1e21_V_per_m2": 3.69, "asymmetry": 0.19}, "O1": {"Vzz_1e21_V_per_m2": -11.8, "asymmetry": 0.64, "isotope": "17O", "quadrupole_coupling_size_MHz": 7.29, "highest_NQR_line_MHz": 2.05}, "O2": {"Vzz_1e21_V_per_m2": -12.8, "asymmetry": 0.45, "isotope": "17O", "quadrupole_coupling_size_MHz": 7.95, "highest_NQR_line_MHz": 2.3}, "O3": {"Vzz_1e21_V_per_m2": 13.0, "asymmetry": 0.02, "isotope": "17O", "quadrupole_coupling_size_MHz": 8.08, "highest_NQR_line_MHz": 2.42}, "O4": {"Vzz_1e21_V_per_m2": 13.0, "asymmetry": 0.03, "isotope": "17O", "quadrupole_coupling_size_MHz": 8.02, "highest_NQR_line_MHz": 2.41}, "O5": {"Vzz_1e21_V_per_m2": 13.0, "asymmetry": 0.14, "isotope": "17O", "quadrupole_coupling_size_MHz": 8.02, "highest_NQR_line_MHz": 2.4}, "N": {"Vzz_1e21_V_per_m2": 2.23, "asymmetry": 0.37, "Vzz_axis": "towards a neighbouring C", "isotope": "14N", "quadrupole_coupling_size_MHz": 1.1, "highest_NQR_line_MHz": 0.93}, "H1": {"Vzz_1e21_V_per_m2": 2.6, "asymmetry": 0.02, "isotope": "2H", "quadrupole_coupling_size_MHz": 0.18, "highest_NQR_line_MHz": 0.136}, "H2": {"Vzz_1e21_V_per_m2": 2.94, "asymmetry": 0.06, "isotope": "2H", "quadrupole_coupling_size_MHz": 0.203, "highest_NQR_line_MHz": 0.155}, "H3": {"Vzz_1e21_V_per_m2": 2.82, "asymmetry": 0.03, "isotope": "2H", "quadrupole_coupling_size_MHz": 0.195, "highest_NQR_line_MHz": 0.148}, "H4": {"Vzz_1e21_V_per_m2": 2.68, "asymmetry": 0.09, "isotope": "2H", "quadrupole_coupling_size_MHz": 0.185, "highest_NQR_line_MHz": 0.143}, "H5": {"Vzz_1e21_V_per_m2": 2.64, "asymmetry": 0.07, "isotope": "2H", "quadrupole_coupling_size_MHz": 0.183, "highest_NQR_line_MHz": 0.14}, "S1": {"Vzz_1e21_V_per_m2": 25.7, "asymmetry": 0.01, "isotope": "33S", "quadrupole_coupling_size_MHz": 43.1, "highest_NQR_line_MHz": 21.5}, "S2": {"Vzz_1e21_V_per_m2": -1.04, "asymmetry": 0.43, "isotope": "33S", "quadrupole_coupling_size_MHz": 1.75, "highest_NQR_line_MHz": 0.903}}}, "structure": {"cell": {"a": 5.63, "b": 19.785, "c": 7.506, "beta": 95.86}, "sites": [["K", "4e", 0.0884, 0.0537, 0.2462], ["K", "4e", 0.1239, 0.2379, 0.4958], ["C", "4e", 0.235, 0.1062, 0.8446], ["C", "4e", 0.4961, 0.0864, 0.8746], ["O", "4e", 0.0865, 0.0641, 0.8931], ["O", "4e", 0.1839, 0.1622, 0.7736], ["O", "4e", 0.1832, 0.6712, 0.279], ["O", "4e", 0.381, 0.1711, 0.2118], ["O", "4e", 0.3755, 0.7117, 0.0239], ["N", "4e", 0.346, 0.6429, 0.666], ["H", "4e", 0.1716, 0.6252, 0.6537], ["H", "4e", 0.3606, 0.6828, 0.58], ["H", "4e", 0.3854, 0.6603, 0.7951], ["H", "4e", 0.4571, 0.5707, 0.487], ["H", "4e", 0.4751, 0.5445, 0.7154], ["S", "4e", 0.3838, 0.5682, 0.0713], ["S", "4e", 0.3907, 0.6627, 0.1749]], "relaxed_in": "r²SCAN+rVV10", "starting_structure": "a measured one from the Crystallography Open Database"}, "ground_state": {"method": "r²SCAN+rVV10", "program": "dft", "energy_above_hull_meV_per_atom": 79, "magnetic_order": "none"}, "notes_on_the_results": {"notes": ["By Löwdin's projections, N's p orbital along the axis of Vzz holds 1.27 electrons, and the two across it 1.40 each on average. These counts move charge from anions to cations, so they compare only between sites with like neighbours, and to about 0.03 electron. In our tests an imbalance of under 0.2 electron followed the gradient poorly.", "The remaining notes are on the crystal's structure and ground state.", "Its volume ends 6% smaller than in the measured structure from which it began."]}, "run_times": {"this_property": ["r²SCAN+rVV10 single point with electric field gradients (68 atoms, 48 k-points): 46 s on 16 vCPUs (AMD EPYC).", "r²SCAN+rVV10 single point (68 atoms, 48 k-points): 67 s on 16 vCPUs (AMD EPYC).", "Together these used 30 vCPU-minutes."]}}